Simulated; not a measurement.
{"formula": "Rb2KYF6", "space_group": "P2_1/c", "property": "Seebeck coefficient against doping and temperature", "of": {"carriers": "electrons"}, "method": {"name": "Boltzmann equation at a constant relaxation time, on r²SCAN's bands with spin–orbit coupling", "program": "The DFT code and BoltzTraP2 26.3.1", "known_error": "In our only tests with gaps over 1 eV in r²SCAN, on three oxides and TiCoSb, whose gaps reach 2.2 eV, it fell short of all 14 measured coefficients, typically by a third. Our checks add no k-points between the lines that a note describes, so a value can occasionally be off by several times what they show, above all where many bands cross near an edge, as in a supercell."}, "notes": ["Each mass is that of one parabolic band with as many electrons and the same conductivity or Seebeck coefficient.", "The values without an axis are for grains of all orientations side by side. In so low a symmetry the axes are the conductivity's principal ones, which are found anew at each doping and temperature.", "While one sign of carrier conducts, the coefficient depends on how the relaxation time changes with energy, and not on its length. The second set of values has scattering in proportion to the density of states, which in doped crystals missed measurements by more, nearly always falling short, and sometimes had the wrong sign.", "The highest power factor is sought among the dopings of 10¹⁷ to 10²¹ per cm³ that give the coefficient the carriers' own sign, and leave the Fermi level within 0.5 eV of the gap.", "Doping only moves the Fermi level in the static crystal's bands, which is crude at 10²¹ per cm³. Phonon drag and polarons are left out, and whether the crystal can be so doped or so heated isn't calculated.", "The remaining notes are on the crystal's structure and ground state.", "The gap of a halide in r²SCAN is typically 25 to 35% too narrow, by our tests."], "values": {"net_doping_per_cm3": [1e+18, 1e+19, 1e+20, 1e+21], "seebeck_coefficient_microvolt_per_K": {"300 K": [-414, -223, -74, null], "600 K": [-504, -308, -132, null], "900 K": [-557, -360, -174, null]}, "seebeck_coefficient_with_scattering_by_density_of_states_microvolt_per_K": {"300 K": [-370, -182, -50, null], "600 K": [-459, -264, -96, null], "900 K": [-510, -314, -134, null]}, "seebeck_coefficient_by_axis_microvolt_per_K": {"best conducting": {"300 K": [null, null, -74, null], "600 K": [null, null, -132, null], "900 K": [-558, -360, -175, null]}, "second": {"300 K": [null, null, -73, null], "600 K": [-504, -308, -132, null], "900 K": [-557, -360, -174, null]}, "third": {"300 K": [-414, -223, -73, null], "600 K": [-504, -308, -132, null], "900 K": [-557, -360, -174, null]}}, "conductivity_over_relaxation_time_1e18_per_ohm_m_s": {"300 K": [0.052, 0.51, 5.0, null], "600 K": [0.051, 0.51, 5.0, null], "900 K": [0.05, 0.5, 4.9, null]}, "conductivity_over_relaxation_time_by_axis_1e18_per_ohm_m_s": {"best conducting": {"300 K": [null, null, 5.1, null], "600 K": [null, null, 5.0, null], "900 K": [0.05, 0.5, 5.0, null]}, "second": {"300 K": [null, null, 5.0, null], "600 K": [0.05, 0.5, 4.9, null], "900 K": [0.05, 0.49, 4.9, null]}, "third": {"300 K": [0.051, 0.51, 5.0, null], "600 K": [0.05, 0.5, 4.9, null], "900 K": [0.049, 0.49, 4.9, null]}}, "fermi_level_above_the_conduction_band_bottom_eV": {"300 K": [-0.06, 0.01, 0.14, null], "600 K": [-0.17, -0.05, 0.12, null], "900 K": [-0.31, -0.12, 0.1, null]}, "conductivity_mass_in_electron_masses": {"300 K": [0.55, 0.55, 0.56, null], "600 K": [0.56, 0.56, 0.57, null], "900 K": [0.57, 0.57, 0.57, null]}, "seebeck_mass_in_electron_masses": {"300 K": [0.54, 0.54, 0.55, null], "600 K": [0.54, 0.54, 0.55, null], "900 K": [0.55, 0.55, 0.55, null]}, "highest_power_factor_over_relaxation_time_1e10_W_per_m_K2_s": {"300 K": 3.1, "600 K": 8.6, "900 K": 16}, "doping_at_that_power_factor_per_cm3": {"300 K": 4e+19, "600 K": 1e+20, "900 K": 2e+20}, "seebeck_coefficient_at_that_power_factor_microvolt_per_K": {"300 K": -130, "600 K": -132, "900 K": -134}, "gap_of_these_bands_eV": 7.34}, "structure": {"cell": {"a": 6.472, "b": 6.643, "c": 11.202, "beta": 124.93}, "sites": [["Rb", "4e", 0.2349, 0.0454, 0.7482], ["K", "2a", 0, 0, 0], ["Y", "2d", 0.5, 0, 0.5], ["F", "4e", 0.1891, 0.1864, 0.4582], ["F", "4e", 0.2633, 0.7349, 0.4456], ["F", "4e", 0.3643, 0.0376, 0.2735]], "relaxed_in": "r²SCAN", "starting_structure": "a calculated one from the Materials Project"}, "ground_state": {"method": "r²SCAN", "program": "dft", "energy_above_hull_meV_per_atom": 5, "magnetic_order": "none"}, "notes_on_the_results": {"notes": ["The bands have a gap of 7.34 eV, against a gap of 7.34 eV without spin–orbit coupling.", "Within 0.3 eV of their bottom, the conduction bands have minima at Γ (one valley).", "The sums count the calculated bands' states within 1.2 eV of the band edges, with BoltzTraP2's limit on the Fermi function's argument (fd._FD_XMAX) set to 60. For the second set, our script finds the mean squared velocity at each energy in bins of 0.005 meV, on up to eight randomly shifted k-meshes.", "BoltzTraP2 interpolated the bands from 394 k-points that symmetry leaves distinct, and misses further points near the edges by about 1 meV. The crystal's lattice planes lie up to 9.2 Å apart, so each k-point near a band edge was put on a line of 12 across the zone, at right angles to those planes. As a check, the sums were repeated with lines of half as many, and with a Fourier series that is smoother from one line to the next, each time with other random shifts. That changes the given tables of Seebeck coefficients and conductivities by 5% or less, with a coefficient's size taken as at least 86 μV/K and at most 500. Any that it changes by over 5%, or doesn't give, is null, as is an axis's coefficient wherever its conductivity is. So is any mass or power factor that rests on one, or itself changes by over 10%, or whose best doping isn't settled.", "A Seebeck coefficient is also null where the Fermi level would lie over 0.5 eV beyond the gap, which wasn't calculated."]}, "run_times": {"this_property": ["r²SCAN+SOC single point with band energies, 3 runs (20 atoms, 24 k-points): from 23 s (bands at 33 k-points) to 41 s (bands at 86 k-points) on 16 vCPUs (AMD EPYC), summing to 92 s.", "r²SCAN+SOC single point with band energies, 2 runs (20 atoms, 24 k-points): 2.3 min (bands at 137 k-points) and 2.7 min (bands at 138 k-points) on 16 vCPUs (Intel Xeon).", "BoltzTraP2, band interpolation and Boltzmann transport, 3 runs (20 atoms, 34 bands): from 38 s (394 irreducible k-points) to 47 s (277 irreducible k-points) on 4 vCPUs (AMD EPYC), summing to 2.1 min.", "BoltzTraP2, band interpolation and search for valleys (20 atoms, 34 bands, 125 irreducible k-points): 3 s on 4 vCPUs (Intel Xeon).", "Together these used 1.9 vCPU-hours."]}}